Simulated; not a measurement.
{"formula": "Hf3GeO8", "space_group": "P-43m", "property": "band gap", "method": {"name": "HSE06, without phonons or spin–orbit coupling, but for the values that name the coupling", "program": "dft"}, "notes": ["The change that spin–orbit coupling makes to the gap is from HSE06 made self-consistent with it."], "structure": {"cell": {"a": 5.036}, "sites": [["Hf", "3c", 0, 0.5, 0.5], ["Ge", "1a", 0, 0, 0], ["O", "4e", 0.2043, 0.2043, 0.2043], ["O", "4e", 0.6997, 0.6997, 0.6997]], "relaxed_in": "r²SCAN", "starting_structure": "a calculated one from the Alexandria database"}, "values": {"band_gap_eV": 6.1, "gap_type": "indirect", "valence_top_at": "X", "conduction_bottom_at": "Γ", "least_direct_gap_eV": 6.14, "least_direct_gap_at": "Γ", "band_gap_with_spin_orbit_eV": 6.1, "gap_type_with_spin_orbit": "indirect, but nearly direct", "least_direct_gap_with_spin_orbit_eV": 6.13}, "ground_state": {"method": "r²SCAN", "program": "dft", "energy_above_hull_meV_per_atom": 13, "band_gap_eV": 4.9, "band_gap_with_spin_orbit_eV": 4.89, "magnetic_order": "none"}, "notes_on_the_results": {"on_the_method": {"known_error": "In our tests on 19 crystals other than halides to which it gave over 6 eV, HSE06 missed the measured gap, mostly an edge of absorption, by 0.65 eV on average, and was usually too narrow."}}, "run_times": {"this_property": ["HSE06 single point with band energies (12 atoms, 54 k-points, bands at 1 k-point): 15 s on 16 vCPUs (AMD EPYC).", "HSE06 single point (12 atoms, 32 k-points): 10 s on 16 vCPUs (AMD EPYC).", "HSE06+SOC single point (12 atoms, 32 k-points): 45 s on 16 vCPUs (AMD EPYC).", "Together these used 19 vCPU-minutes."]}}